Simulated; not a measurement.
{"formula": "SbO2F", "space_group": "C2/c", "property": "electronic permittivity and Born charges", "method": {"name": "HSE06 perturbation theory, with the ions held, on the structure from r²SCAN", "program": "dft", "known_error": "In our tests of HSE06 on 19 crystals without moments, the electronic permittivity was typically 2% from the measured one, and at worst 35% too low."}, "notes": ["The indices and the reflectance, at normal incidence, hold well below the gap and above the vibrations, and the polarisability is by Clausius and Mossotti's relation. A single permittivity is a mean over directions, and the single index and the reflectance follow from the mean electronic permittivity. The principal indices are listed lowest first, and the birefringence is their spread.", "Tensors have x along a and y in the plane of a and b, and a Born tensor is that of the atom at its site's listed position, with a row for each direction of the field.", "The structure's stability wasn't tested in HSE06.", "The values leave out spin–orbit coupling.", "The remaining notes are on the crystal's structure and ground state.", "The gap in r²SCAN is typically 20 to 30% too narrow, by our tests."], "caution": "The crystal's structure or ground state is in some doubt; see the notes after the results.", "structure": {"cell": {"a": 9.114, "b": 4.899, "c": 5.252, "beta": 120.86}, "sites": [["Sb", "4c", 0.25, 0.25, 0], ["O", "8f", 0.1867, 0.0707, 0.2545], ["F", "4e", 0, 0.6145, 0.25]], "relaxed_in": "r²SCAN", "starting_structure": "a calculated one from the Materials Project"}, "values": {"electronic_permittivity": 3.43, "refractive_index": 1.85, "principal_refractive_indices": [1.713, 1.879, 1.952], "birefringence": 0.239, "reflectance_below_the_gap": 0.089, "electronic_polarisability_Å3_per_formula_unit": 5.37, "electronic_permittivity_tensor": [[3.18, 0, -0.39], [0, 3.53, 0], [-0.39, 0, 3.57]], "born_charges_e": [{"site": "Sb", "mean": 5.01, "tensor": [[4.63, -0.94, -0.26], [1.07, 5.13, -0.25], [-0.19, 0.45, 5.26]]}, {"site": "O", "mean": -1.78, "tensor": [[-1.31, -0.39, 0.56], [-0.4, -2.12, 0.73], [0.54, 0.72, -1.92]]}, {"site": "F", "mean": -1.45, "tensor": [[-2.02, 0, -0.87], [0, -0.9, 0], [-0.88, 0, -1.43]]}]}, "ground_state": {"method": "r²SCAN", "program": "dft", "energy_above_hull_meV_per_atom": 40, "magnetic_order": "none"}, "notes_on_the_results": {"notes": ["The remaining notes are on the crystal's structure and ground state.", "The crystal lies 40 meV per atom above another structure of this formula, one from our own calculations in space group P2_1/c, whose strongest bonds, judged by their lengths, form layers."]}, "run_times": {"this_property": ["HSE06 single point (8 atoms, 48 k-points): 10 s on 16 vCPUs (Intel Xeon).", "HSE06 DFPT permittivity and Born charges with their ground state (8 atoms, 48 k-points, further k-points of its own for the field's response): 33 s on 16 vCPUs (Intel Xeon).", "Together these used 11 vCPU-minutes."]}}